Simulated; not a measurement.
{"formula": "YRuB4", "space_group": "Pbam", "property": "Mössbauer parameters", "of": {"nucleus": "99Ru"}, "method": {"name": "r²SCAN", "program": "dft", "known_error": "In our tests its isomer shifts missed 11 measured ones by 0.06 mm/s on average, of a range of 1.9."}, "notes": ["The parameters are for atoms at rest. Velocities are for the γ ray of 89.4 keV. The coupling is eQVzz, for the excited level's tabulated quadrupole moment Q of +231 mb (Stone, IAEA, INDC(NDS)-0833, 2021).", "The isomer shift is against Ru metal, from the density at the nucleus by a straight line that is fitted to the measured shifts of 11 sites. Four of those are complex ions, which we calculated in salts of our own choice. We haven't compared this nucleus's calculated couplings with measured ones."], "values": {"sites": {"Ru": {"isomer_shift_mm_per_s": -0.24, "quadrupole_coupling_mm_per_s": 0.41, "Vzz_1e21_V_per_m2": 5.27, "asymmetry": 0.46, "Vzz_axis": "along c"}}}, "structure": {"cell": {"a": 5.948, "b": 11.507, "c": 3.554}, "sites": [["Y", "4g", 0.1283, 0.15, 0], ["Ru", "4g", 0.1399, 0.4075, 0], ["B", "4h", 0.0243, 0.6913, 0.5], ["B", "4h", 0.1118, 0.5465, 0.5], ["B", "4h", 0.1368, 0.9698, 0.5], ["B", "4h", 0.2119, 0.8148, 0.5]], "relaxed_in": "r²SCAN", "starting_structure": "a calculated one from the Materials Project"}, "ground_state": {"method": "r²SCAN", "program": "dft", "energy_above_hull_meV_per_atom": 0, "magnetic_order": "none"}, "notes_on_the_results": {"notes": ["By Löwdin's projections, Ru's d orbitals hold 7.08 electrons, and dxy + dx²−y² − (dxz + dyz)/2 − dz² is +0.29, with z along the axis of Vzz. These counts move charge from anions to cations, so they compare only between sites with like neighbours, and to about 0.03 electron. A positive imbalance makes Vzz more positive, but uneven p orbitals, which aren't counted, often outweigh it."]}, "run_times": {"this_property": ["r²SCAN single point with electric field gradients, 2 runs (24 atoms): 11 s (360 k-points) and 14 s (728 k-points) on 16 vCPUs (AMD EPYC).", "r²SCAN single point (24 atoms, 360 k-points): 17 s on 16 vCPUs (AMD EPYC).", "Together these used 11 vCPU-minutes."]}}